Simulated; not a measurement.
{"formula": "CsUSe2", "space_group": "R-3m", "property": "Bader charges", "method": {"name": "r²SCAN+rVV10, with Bader's analysis of the density", "program": "our DFT code", "known_error": "In our tests on over 100 crystals, our DFT code's and VASP's mean charges of an element differed by 0.01 e in the median, and by about 0.3 e at most, in perchlorates, where our DFT code's match a calculation with all the electrons."}, "notes": ["A Bader charge is not an oxidation state: in a salt it's usually smaller, and in an alloy it also counts how the atoms share the space.", "Our own script averages the atoms' charges, and gives any maximum of the density on a bond between two like atoms of a non-metal or metalloid to those atoms.", "Electrons between the atoms, as in an electride, count as an atom's unless the density has a maximum there.", "The values leave out spin–orbit coupling.", "The remaining notes are on the crystal's structure and ground state.", "A partly filled 5f shell has several states in r²SCAN, and a calculation can end in one that is up to 0.1 eV per atom above the lowest, with another gap and another ranking of the magnetic orders.", "The ground state's moments on uranium are the spins alone, without the orbital moments that spin–orbit coupling brings. The real moments on uranium, and their order, may be quite different, or they may vanish.", "r²SCAN puts the filled 5f levels of uranium too high and the empty ones too low, which can close a gap, and then makes its magnetic order unreliable.", "r²SCAN+rVV10 can give a metal moments that are too large, or that the real one lacks, and can choose the wrong order."], "caution": "The crystal's structure or ground state is in some doubt; see the notes after the results.", "values": {"mean_charges_e": {"Cs": 0.76, "U": 1.83, "Se": -1.3}, "mean_basin_volumes_Å3": {"Cs": 37.6, "U": 23.0, "Se": 37.0}}, "structure": {"cell": {"a": 4.297, "c": 25.226}, "sites": [["Cs", "3a", 0, 0, 0], ["U", "3b", 0, 0, 0.5], ["Se", "6c", 0, 0, 0.2309]], "relaxed_in": "r²SCAN+rVV10", "starting_structure": "a calculated one from the Alexandria database"}, "ground_state": {"method": "r²SCAN+rVV10", "program": "our DFT code", "energy_above_hull_meV_per_atom": 0, "magnetic_order": "ferromagnetic", "kind_of_order_is_decided_in_this_method": false}, "notes_on_the_results": {"notes": ["The remaining notes are on the crystal's structure and ground state.", "The magnetic order is undecided, since the lowest states are too close to rank with confidence.", "The ground state's bands, in r²SCAN+rVV10, touch or overlap only slightly, and that functional can close a real gap.", "Spin–orbit coupling takes the ground state's density of states at the Fermi level from 0.10 to 0.25 per eV per atom."]}, "run_times": {"this_property": ["Our DFT code, r²SCAN+rVV10 single point with Bader charges (4 atoms, 2,048 k-points, spin-polarised): 75 s on 16 vCPUs (Intel Xeon)."]}}